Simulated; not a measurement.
{"material": "amorphous Co₆₅B₂₅Fe₅P₅", "nominal_atomic_percent": {"B": 25.0, "Co": 65.0, "Fe": 5.0, "P": 5.0}, "how_its_cells_were_made": "The learned potential PET-OMat-S 1.0 cooled 4 melts of about 100 atoms (starting temperature 2400 to 2700 K) at 67 to 74 K/ps, with its pressure corrected to DFT's, to 45% of their starting temperature, and then to 300 K in a few ps. VASP, in r²SCAN at one k-point, with collinear spin from a ferromagnetic start, then relaxed each glass's atoms and volume at 0 K. So fast a quench leaves more disorder than a real glass has, and the composition may really crystallise or unmix.", "cell": "Number 2 of 4. One cell's values scatter about the glass's.", "atoms_in_the_cell": {"B": 25, "Co": 66, "Fe": 5, "P": 5}, "structure": {"method": "A learned potential's quench, relaxed in r²SCAN by VASP.", "cubic_cell_side_angstrom": 9.867, "positions_angstrom": {"B": [[7.57, 7.08, 4.15], [4.75, 5.96, 5.39], [3.06, 9.83, 5.94], [3.94, 3.72, 0.4], [7.96, 7.84, 0.73], [5.96, 2.72, 3.03], [7.19, 8.11, 5.59], [9.02, 3.73, 2.78], [2.86, 5.34, 2.98], [8.63, 9.74, 3.17], [5.93, 2.03, 7.32], [3.74, 4.89, 4.4], [6.86, 9.61, 0.85], [1.62, 1.5, 2.94], [0.84, 8.42, 7.81], [6.58, 7.71, 7.13], [4.65, 0.31, 5.07], [6.54, 2.91, 8.9], [8.97, 5.89, 8.11], [1.98, 4.97, 7.3], [0.94, 8.6, 1.33], [3.84, 7.78, 2.54], [1.0, 3.11, 2.46], [5.17, 9.56, 0.29], [4.32, 6.78, 9.21]], "Co": [[7.22, 3.48, 1.53], [8.16, 4.16, 8.91], [8.02, 5.8, 0.86], [5.95, 7.52, 0.74], [1.7, 5.14, 5.25], [6.12, 1.8, 5.39], [0.1, 2.47, 8.63], [9.34, 0.14, 7.94], [5.7, 4.7, 9.62], [0.2, 3.23, 4.62], [6.5, 9.54, 4.38], [3.83, 4.39, 6.43], [2.98, 2.27, 1.58], [3.0, 8.64, 7.84], [6.72, 6.16, 5.68], [4.56, 0.55, 7.14], [2.26, 2.87, 9.19], [6.93, 9.81, 6.78], [6.16, 0.91, 8.95], [1.36, 9.38, 9.48], [5.29, 1.98, 1.01], [5.14, 6.15, 7.5], [5.25, 8.46, 8.42], [4.42, 1.53, 3.4], [1.64, 1.18, 4.94], [8.67, 7.85, 7.02], [2.0, 7.14, 2.2], [1.86, 3.11, 6.6], [3.37, 5.04, 8.79], [2.53, 3.28, 3.81], [4.5, 3.97, 2.4], [2.65, 9.83, 1.84], [8.14, 1.72, 0.11], [2.22, 4.53, 1.18], [3.22, 9.2, 4.03], [0.66, 5.08, 3.04], [9.42, 7.36, 2.35], [3.78, 2.19, 5.68], [5.59, 4.09, 4.64], [0.93, 1.46, 0.76], [4.47, 2.81, 8.46], [3.53, 0.78, 9.43], [3.2, 6.89, 4.36], [8.91, 8.4, 4.62], [7.06, 1.03, 2.44], [0.7, 6.54, 7.1], [1.94, 0.85, 7.48], [9.4, 1.68, 2.66], [9.68, 3.7, 0.91], [0.76, 4.91, 8.92], [7.68, 2.89, 3.9], [7.55, 8.87, 8.93], [5.54, 6.84, 3.47], [1.4, 8.66, 5.82], [7.92, 2.17, 7.32], [7.17, 6.5, 8.61], [9.02, 9.56, 1.12], [7.62, 5.28, 3.33], [9.55, 7.42, 9.36], [6.23, 4.05, 7.17], [3.6, 8.34, 0.48], [3.03, 6.68, 6.74], [0.79, 9.45, 3.26], [9.19, 5.91, 5.07], [4.03, 6.09, 1.24], [7.32, 8.33, 2.57]], "Fe": [[9.59, 4.24, 6.84], [8.52, 0.94, 5.02], [4.87, 8.17, 5.83], [5.12, 9.38, 2.32], [2.06, 6.94, 9.33]], "P": [[7.71, 4.15, 5.58], [0.95, 7.16, 4.25], [6.07, 5.47, 1.81], [0.43, 5.89, 0.99], [0.12, 1.78, 6.48]]}}, "density": {"method": "The volume that VASP's r²SCAN gave after the learned potential's quench.", "known_error": "Against 31 measured amorphous metals it was 3% high on average, and its root-mean-square error in a change was 9%.", "g_per_cm3": 7.94}}